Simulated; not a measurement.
{"formula": "Ti2PdAl3", "space_group": "P6_3/mmc", "property": "electric field gradients and quadrupole couplings", "method": {"name": "r²SCAN", "program": "our DFT code", "known_error": "In our tests on 74 crystals, none a known magnet or with a U, 83 quadrupole couplings lay typically 10% from the measured ones, but small ones can be far off, and in four salts with nearly degenerate d orbitals Fe's Mössbauer splittings were mostly 1.6 to 3 times too large."}, "notes": ["The gradients are for atoms at rest. Vzz is the tensor's principal value of largest size. A coupling is the size of eQVzz/h, for the isotope's tabulated quadrupole moment Q (Stone, IAEA, INDC(NDS)-0833, 2021).", "The gradient at Pd is what is left of large parts that cancel. In our repeats of gradients over 0.3 × 10²¹ V/m² that passed our other checks, our DFT code's and VASP's sizes differed by over a quarter at 3 of 36 sites of Pd and 12 of 55 of Pt.", "The gradients are those of the magnetic state, whose order, uneven filling of the orbitals or slight distortion can give a site a gradient or an asymmetry that the structure's symmetry forbids. Where it makes a site's atoms differ, the largest is given. An NQR line leaves out the hyperfine field of that order, which would split it.", "The remaining notes are on the crystal's structure and ground state.", "r²SCAN can give a metal moments that are too large, or that the real one lacks, and can choose the wrong order."], "caution": "Some of these results are doubtful; see the notes after them.", "values": {"sites": {"Ti": {"Vzz_1e21_V_per_m2": -1.03, "asymmetry": 0.0, "isotope": "49Ti", "quadrupole_coupling_size_MHz": 6.15, "highest_NQR_line_MHz": 1.32}, "Pd": {"Vzz_1e21_V_per_m2": 3.18, "asymmetry": 0.0, "isotope": "105Pd", "quadrupole_coupling_size_MHz": 50.8, "highest_NQR_line_MHz": 15.2}, "Al": {"Vzz_1e21_V_per_m2": -0.84, "asymmetry": 0.36, "Vzz_axis": "along c", "isotope": "27Al", "quadrupole_coupling_size_MHz": 2.98, "highest_NQR_line_MHz": 0.871}}}, "structure": {"cell": {"a": 5.205, "c": 8.049}, "sites": [["Ti", "4f", "1/3", "2/3", 0.0685], ["Pd", "2a", 0, 0, 0], ["Al", "6h", 0.8295, 0.659, 0.25]], "relaxed_in": "r²SCAN", "starting_structure": "a calculated one from the Alexandria database"}, "ground_state": {"method": "r²SCAN", "program": "our DFT code", "energy_above_hull_meV_per_atom": 0, "magnetic_order": "ferromagnetic"}, "notes_on_the_results": {"notes": ["By Löwdin's projections, Al's p orbital along the axis of Vzz holds 0.97 electrons, and the two across it 0.80 each on average. These counts move charge from anions to cations, so they compare only between sites with like neighbours, and to about 0.03 electron. In our tests an imbalance of under 0.2 electron followed the gradient poorly.", "At Ti and Pd, a coarser mesh of k-points may change the gradient by up to a quarter, or by 0.04 × 10²¹ V/m² where it is small."]}, "run_times": {"this_property": ["Our DFT code, r²SCAN single point with electric field gradients, 2 runs (12 atoms, spin-polarised): 18 s (600 k-points) and 22 s (1,152 k-points) on 16 vCPUs (AMD EPYC).", "Our DFT code, r²SCAN single point (12 atoms, 864 k-points, spin-polarised): 21 s on 16 vCPUs (AMD EPYC).", "Together these used 16 vCPU-minutes."]}}